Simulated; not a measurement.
{"conductor": "Cu (fcc)", "boundary": "Σ57 (871)[-111] symmetric tilt boundary", "disorientation_deg": 13.2, "series": ["The resistance of grain boundaries in Cu (fcc): symmetric tilt about [-111]", "The resistance of the Σ57 (871)[-111] symmetric tilt boundary in cubic conductors"], "method": "Landauer transmission at zero bias between two semi-infinite perfect crystals, from plane-wave PAW DFT in our DFT code, in r²SCAN, PBEsol and LAK (the meta-GGA of Lebeda, Aschebrock and Kümmel), all on one structure. The junction's potential comes from a slab of 328 atoms, with about 15 Å or more of each crystal, k-points that span 38 Å or more, a Gaussian smearing of 0.1 eV and no search for lower electronic states. Each crystal's potential comes from a bulk run of its own. The plane waves fade out smoothly around 450 eV in r²SCAN, 360 eV in PBEsol and 570 eV in LAK. The conductance per area, G, is averaged over the electrons' energies at 300 K, with the atoms at rest, and is summed over 1,372 inequivalent k-points in r²SCAN, which the program refined. With G₁ and G₂ the perfect crystals' ballistic conductances, the specific resistance is 1/G − (1/G₁ + 1/G₂)/2, a formula that takes the arriving electrons' directions to be randomised. 1 fΩ m² is 10⁻¹⁵ Ω m². In r²SCAN, PBEsol and LAK we left out the program's second self-consistent run, at 300 K and on refined k-points.", "structure_found_by": "The clean boundary is flat, ordered and at 0 K. 11,742 trials on interatomic potentials, ranked by the learned potential PET-MAD, proposed its forms. r²SCAN relaxed the best in a periodic bicrystal, whose boundaries are about 13 Å apart, and this is the lowest that ended soundly, or the simplest that ties with it. It was then set between two perfect crystals at r²SCAN's lattice, which were held at the offset of that bicrystal's grains, and r²SCAN relaxed the 25 Å between them again, in a slab with about 7 Å or more of each.", "tests": "On 15 ordered grain boundaries in 11 conductors, 25 Å of each crystal in the slab changed the resistance by at most 0.5%. Relaxing a region about 10 Å thicker around each of those boundaries changed its resistance by at most 2%. As a second code, SIESTA with TBtrans repeated 200 of our smaller ordered boundaries in PBEsol, on the same structures and by the same formula. Of those, 95 had a guest, and 183 were drawn at random. It gave no result on 2 more. Our DFT code's whole resistance differed from SIESTA's by a median 1.3%, and by at most 20%.", "lab_check": "This method missed its lab check. As a share of what measured polycrystals show for each boundary crossed, which is itself uncertain by up to twofold, the median resistance of clean coincidence boundaries was about 90% in Al, 20% in Cu and 20% in Ni. Against less certain measurements it was about 50% in Au and 80% in Mo. Aluminium's coherent twin resisted 9 times as much as in its one measurement, in each of two programs. Earlier studies by this method missed too, as real boundaries in bulk metals resisted more than the calculated ones.", "doubts": ["Some of these results are doubtful; see the notes after them."], "results": {"r²SCAN": {"specific_resistance_fOhm_m2": 0.0641, "conductance_per_fOhm_m2": 1.088, "perfect_crystal's_ballistic_conductance_per_fOhm_m2": 1.17, "percent_of_channels_reflected": 6.97, "program's_estimate_of_the_k_sum's_error_in_the_conductance_percent": 0.3}, "PBEsol": {"specific_resistance_fOhm_m2": 0.0639, "conductance_per_fOhm_m2": 1.089, "perfect_crystal's_ballistic_conductance_per_fOhm_m2": 1.17, "percent_of_channels_reflected": 6.96, "program's_estimate_of_the_k_sum's_error_in_the_conductance_percent": 0.3}, "LAK": {"specific_resistance_fOhm_m2": 0.0653, "conductance_per_fOhm_m2": 1.084, "perfect_crystal's_ballistic_conductance_per_fOhm_m2": 1.17, "percent_of_channels_reflected": 7.08, "program's_estimate_of_the_k_sum's_error_in_the_conductance_percent": 0.3}}, "range_across_methods_as_percent_of_their_mean": 2.2, "resistivity_that_one_such_boundary_across_a_line_every_10_nm_would_add_uOhm_cm": {"r²SCAN": 0.641, "PBEsol": 0.639, "LAK": 0.653}, "the_boundary": {"about": "In r²SCAN, for the clean boundary in the periodic bicrystal. A bond joins atoms within 3.05 Å. An atom is disturbed if its neighbours lie, as a root mean square, over a tenth of the shortest bond from their places in either grain. The grains are distorted even in their middles, so the bicrystal's two boundaries interact. ", "lattice_constants_A": [3.576, 3.576, 3.576], "energy_J_m2": 0.668, "excess_volume_A3_per_A2": 0.17, "repeat's_area_A2": 68.3, "the_boundary's_plane_is": "no mirror or glide plane", "disturbed_atoms_per_nm2": 29.3, "net_bonds_missing_per_nm2": 7.3, "shortest_distances_A": {"bicrystal": {"Cu–Cu": 2.29}, "bulk": {"Cu–Cu": 2.53}}}, "its_electrons": {"method": "r²SCAN", "percent_reflected_at_0.15_eV_below_the_Fermi_level_at_it_and_0.15_eV_above": [6.8, 6.9, 7.1], "least_and_most_Bader_charge_e": {"between_the_crystals": {"Cu": [-0.05, 0.06]}, "in_the_lower_crystal": {"Cu": 0.0}}}, "structure": {"repeat_in_the_plane_A": [[6.1932, 0.0, 0.0], [0.0, 11.0209, 0.0]], "lower_crystal": {"fills_the_heights_below_A": 0.437, "vectors_A": [[-6.1932, 0.0, 0.0], [0.0, -11.0209, 0.0], [-2.0644, 1.4501, 0.1674]], "atoms_A": [["Cu", 1.031, 3.653, 6.549]]}, "atoms_between_A": [["Cu", 1.038, 6.556, 0.517], ["Cu", 5.164, 8.003, 0.688], ["Cu", 3.094, 9.451, 0.852], ["Cu", 1.025, 10.9, 1.018], ["Cu", 5.15, 1.33, 1.189], ["Cu", 3.089, 2.783, 1.359], ["Cu", 1.033, 4.236, 1.526], ["Cu", 5.172, 5.688, 1.691], ["Cu", 3.111, 7.138, 1.868], ["Cu", 1.036, 8.584, 2.029], ["Cu", 5.152, 10.03, 2.192], ["Cu", 3.078, 0.457, 2.356], ["Cu", 1.013, 1.908, 2.521], ["Cu", 5.153, 3.363, 2.685], ["Cu", 3.107, 4.823, 2.86], ["Cu", 1.057, 6.276, 3.027], ["Cu", 5.18, 7.72, 3.208], ["Cu", 3.097, 9.162, 3.37], ["Cu", 1.011, 10.606, 3.528], ["Cu", 5.129, 1.031, 3.693], ["Cu", 3.071, 2.487, 3.857], ["Cu", 1.031, 3.948, 4.02], ["Cu", 5.187, 5.409, 4.191], ["Cu", 3.137, 6.86, 4.399], ["Cu", 1.051, 8.302, 4.553], ["Cu", 5.149, 9.734, 4.715], ["Cu", 3.059, 0.155, 4.869], ["Cu", 0.987, 1.606, 5.02], ["Cu", 5.134, 3.067, 5.172], ["Cu", 3.108, 4.541, 5.353], ["Cu", 1.084, 6.004, 5.529], ["Cu", 5.209, 7.442, 5.755], ["Cu", 3.108, 8.872, 5.912], ["Cu", 1.001, 10.308, 6.057], ["Cu", 5.103, 0.723, 6.203], ["Cu", 1.011, 3.656, 6.487], ["Cu", 3.04, 2.184, 6.345], ["Cu", 5.192, 5.131, 6.661], ["Cu", 3.18, 6.595, 6.964], ["Cu", 1.077, 8.034, 7.108], ["Cu", 5.15, 9.441, 7.269], ["Cu", 3.042, 10.872, 7.4], ["Cu", 0.957, 1.301, 7.519], ["Cu", 5.097, 2.764, 7.636], ["Cu", 3.079, 4.257, 7.805], ["Cu", 1.093, 5.741, 7.978], ["Cu", 5.251, 7.185, 8.36], ["Cu", 3.126, 8.594, 8.502], ["Cu", 0.993, 10.028, 8.62], ["Cu", 5.082, 0.432, 8.732], ["Cu", 3.007, 1.883, 8.826], ["Cu", 0.962, 3.359, 8.921], ["Cu", 5.14, 4.842, 9.066], ["Cu", 3.231, 6.359, 9.631], ["Cu", 1.113, 7.802, 9.732], ["Cu", 5.15, 9.189, 9.88], ["Cu", 3.029, 10.611, 9.969], ["Cu", 0.934, 1.046, 10.037], ["Cu", 5.052, 2.502, 10.099], ["Cu", 2.996, 3.967, 10.2], ["Cu", 1.01, 5.461, 10.318], ["Cu", 5.326, 7.014, 11.104], ["Cu", 3.135, 8.38, 11.171], ["Cu", 0.982, 9.824, 11.234], ["Cu", 5.068, 0.238, 11.29], ["Cu", 2.978, 1.68, 11.326], ["Cu", 0.894, 3.158, 11.36], ["Cu", 4.994, 4.641, 11.418], ["Cu", 1.147, 7.716, 12.538], ["Cu", 3.298, 6.279, 12.537], ["Cu", 5.141, 9.062, 12.56], ["Cu", 3.018, 10.482, 12.571], ["Cu", 0.921, 0.93, 12.576], ["Cu", 5.02, 2.394, 12.58], ["Cu", 2.923, 3.857, 12.588], ["Cu", 0.861, 5.348, 12.597], ["Cu", 4.973, 4.634, 13.77], ["Cu", 0.886, 3.14, 13.808], ["Cu", 2.976, 1.661, 13.832], ["Cu", 5.068, 0.219, 13.856], ["Cu", 0.981, 9.797, 13.898], ["Cu", 3.133, 8.354, 13.946], ["Cu", 5.342, 7.006, 13.99], ["Cu", 0.982, 5.42, 14.873], ["Cu", 2.98, 3.927, 14.976], ["Cu", 5.045, 2.469, 15.06], ["Cu", 0.931, 1.011, 15.114], ["Cu", 3.027, 10.574, 15.172], ["Cu", 5.149, 9.153, 15.253], ["Cu", 1.12, 7.77, 15.396], ["Cu", 3.243, 6.327, 15.481], ["Cu", 5.123, 4.79, 16.121], ["Cu", 0.952, 3.311, 16.252], ["Cu", 3.002, 1.835, 16.336], ["Cu", 5.08, 0.387, 16.418], ["Cu", 0.992, 9.983, 16.523], ["Cu", 3.13, 8.547, 16.634], ["Cu", 5.261, 7.143, 16.77], ["Cu", 1.09, 5.692, 17.195], ["Cu", 3.07, 4.203, 17.365], ["Cu", 5.09, 2.709, 17.526], ["Cu", 0.953, 1.248, 17.638], ["Cu", 3.041, 10.818, 17.75], ["Cu", 5.152, 9.39, 17.876], ["Cu", 1.084, 7.989, 18.038], ["Cu", 3.19, 6.549, 18.178], ["Cu", 5.19, 5.08, 18.511], ["Cu", 1.006, 3.602, 18.682], ["Cu", 3.036, 2.128, 18.817], ["Cu", 5.1, 0.667, 18.953], ["Cu", 1.001, 10.254, 19.094], ["Cu", 3.113, 8.819, 19.236], ["Cu", 5.216, 7.392, 19.391], ["Cu", 1.088, 5.955, 19.631], ["Cu", 3.107, 4.489, 19.807], ["Cu", 5.13, 3.011, 19.987], ["Cu", 0.984, 1.55, 20.138], ["Cu", 3.058, 0.1, 20.287], ["Cu", 5.151, 9.679, 20.439], ["Cu", 1.056, 8.25, 20.602], ["Cu", 3.145, 6.809, 20.755], ["Cu", 5.19, 5.356, 20.972], ["Cu", 1.03, 3.895, 21.143], ["Cu", 3.069, 2.432, 21.304], ["Cu", 5.127, 0.975, 21.465], ["Cu", 1.012, 10.551, 21.625], ["Cu", 3.1, 9.107, 21.783], ["Cu", 5.185, 7.666, 21.943], ["Cu", 1.062, 6.223, 22.126], ["Cu", 3.109, 4.768, 22.297], ["Cu", 5.153, 3.308, 22.472], ["Cu", 1.012, 1.853, 22.638], ["Cu", 3.078, 0.402, 22.804], ["Cu", 5.154, 9.975, 22.966], ["Cu", 1.04, 8.531, 23.132], ["Cu", 3.115, 7.084, 23.291], ["Cu", 5.176, 5.635, 23.47], ["Cu", 1.035, 4.182, 23.635], ["Cu", 3.089, 2.727, 23.802], ["Cu", 5.149, 1.274, 23.97], ["Cu", 1.025, 10.846, 24.136], ["Cu", 3.097, 9.397, 24.302], ["Cu", 5.167, 7.949, 24.465], ["Cu", 1.042, 6.501, 24.636], ["Cu", 3.103, 5.049, 24.804], ["Cu", 5.161, 3.597, 24.972], ["Cu", 1.029, 2.146, 25.142], ["Cu", 3.093, 0.696, 25.312]], "upper_crystal": {"fills_the_heights_above_A": 25.39, "vectors_A": [[6.1932, 0.0, 0.0], [0.0, 11.0209, 0.0], [2.0644, -1.4501, 0.1674]], "atoms_A": [["Cu", 5.163, 7.368, 19.445]]}}, "notes_on_the_results": {"doubts": ["Few or none of the search's random starts led straight to this form, so a lower one may well exist.", "A lower candidate was set aside, since its grains had distorted to their middles or its relaxation hadn't ended.", "The bicrystal in which it was searched was distorted even in its grains' middles, so thicker grains may have another form."]}, "run_times": ["r²SCAN relaxation between two leads, in our DFT code (232 atoms): 1,048 s on 32 vCPUs (AMD EPYC).", "r²SCAN transmission in our DFT code (328 atoms): 1,015 s on one H100.", "PBEsol transmission in our DFT code (328 atoms): 1,033 s on one H100.", "LAK transmission in our DFT code (328 atoms): 1,324 s on one H100."]}